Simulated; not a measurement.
{"formula": "Mg2Pd8Sn", "space_group": "C2/m", "property": "orbital make-up of the electronic states", "method": {"name": "r²SCAN, with Löwdin's projections of the states", "program": "our DFT code", "known_error": "In our tests on 61 crystals, our DFT code and VASP agreed within 0.05 eV on a centre and 1 point on a share nine times in ten, but another choice of orbitals often changes a share by 10 to 60% of itself, and typically moves a centre by 0.1 eV, or by 0.3 for an early metal's d and 0.7 for a metal's p."}, "notes": ["Our DFT code projects the states on free atoms' orbitals, made orthogonal by Löwdin's method, and our own script averages over energy, so counts and shares are approximate.", "A shell's centre is the mean energy of the middle 80% of its filled states, over all its element's atoms, and its marks are the means around their 10% and 90% points. Its count includes its share of the bonds, so a formally empty shell has one too.", "Energies are from the Fermi level, and states are counted down to −12 eV, or −17 for Sn 5s and Sn 5p. A shell may have gaps between its marks, so its centre is a mean and needn't be a level. Weight in a distant band can pull a mark far out, and the centre too.", "Densities of states are of both spins, and are converged to about 5%, except beside narrow peaks and in dips. Those at the Fermi level are averaged over about 0.1 eV, so beside a steep edge they take in its tail.", "The rest of the states lies in shells that aren't named, such as most elements' outer s, or in no orbital, as between the atoms. Most metals' empty p shells aren't projected on, so their neighbours' counts and shares take in part of that weight.", "These states are calculated without spin–orbit coupling, which would split Sn 5p."], "values": {"filled_shells": {"Pd 4d": {"electrons_per_atom": 9.5, "centre_eV": -2.69, "lower_mark_eV": -4.5, "upper_mark_eV": -1.0}, "Sn 5s": {"electrons_per_atom": 1.3, "centre_eV": -8.14, "lower_mark_eV": -9.4, "upper_mark_eV": -2.1}, "Sn 5p": {"electrons_per_atom": 2.5, "centre_eV": -4.08, "lower_mark_eV": -5.7, "upper_mark_eV": -0.9}}, "states_at_the_fermi_level_per_eV_per_atom": 0.33, "mean_states_per_eV_per_atom_in_ranges_from_the_fermi_level": {"−1.5 to 0 eV": 1.11, "−0.3 to 0 eV": 0.36, "0 to 0.3 eV": 0.32, "0 to 1.5 eV": 0.33}, "shares_at_the_fermi_level_percent": {"Pd 4d": 58, "Sn 5p": 11, "Sn 5s": 3, "the rest": 28}, "states_at_the_fermi_level_per_eV_per_atom_of_its_element": {"Pd 4d": 0.27, "Sn 5s": 0.099, "Sn 5p": 0.41}}, "structure": {"cell": {"a": 14.115, "b": 4.081, "c": 6.163, "beta": 105.18}, "sites": [["Mg", "4i", 0.2788, 0, 0.3472], ["Pd", "4i", 0.095, 0, 0.458], ["Pd", "4i", 0.1785, 0, 0.9144], ["Pd", "4i", 0.3545, 0, 0.8038], ["Pd", "4i", 0.4587, 0, 0.2716], ["Sn", "2a", 0, 0, 0]], "relaxed_in": "r²SCAN", "starting_structure": "a calculated one from the Alexandria database"}, "ground_state": {"method": "r²SCAN", "program": "our DFT code", "energy_above_hull_meV_per_atom": 21, "magnetic_order": "none"}, "notes_on_the_results": {"notes": ["Within 1.5 eV of the Fermi level the density of states, per eV and atom and averaged over about 0.1 eV, is highest (1.98) at the lower end of that range. Within 1.5 eV of the Fermi level it is lowest (0.29) at the upper end of that range."]}, "run_times": {"this_property": ["Our DFT code, r²SCAN single point with density of states (11 atoms, 486 k-points, 3,179-point k-mesh for the density of states): 68 s on 16 vCPUs (AMD EPYC)."]}}